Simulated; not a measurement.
{"title": "Electromigration barriers: the Al adatom on AuAl2(100)", "crystal": {"formula": "AuAl2", "structure": "fluorite", "space group": "Fm-3m (225)", "r²SCAN conventional cell's edges in Å, and its angles": [6.012, 6.012, 6.012, 90.0, 90.0, 90.0]}, "face": "An ideal cut, bare and relaxed, with no search for a reconstruction or segregation. It has Au outermost. Of this plane's 2 ideal cuts it's the lowest in r²SCAN, at the exact composition. Those cuts are all between whole layers. A face with only part of its top layer wasn't among them, and can be lower.", "method": "Plane-wave PAW DFT, in a periodic slab of 180 atoms, 8.8 Å thick, with its lowest layers held, about 15 Å of vacuum and a dipole correction, at the perfect crystal's lattice at 0 K, with no spin–orbit coupling or zero-point energy. The learned potential PET-MAD proposed the starting structures, and gives none of the values. Structures and vibrations are r²SCAN's, without spin, with 0.25 eV of Gaussian smearing and k-points about 0.17 Å⁻¹ apart. Energies are single points on an interpolated mesh that is twice as fine, extrapolated from 0.15 eV of smearing to none, each with a search for lower electronic and magnetic states at 0.35 Å⁻¹. PBEsol and RPBE take those structures, scaled to their own volumes of the crystal. The smooth cutoff's middle is 420 eV in r²SCAN and 360 eV in the others. In our usual cell, of 80 sites, the defect came too near its own image, so the whole search was repeated in this wider one. The runs below include every cell's, and our tests of size began from the usual cells. The chemical potentials come from a bulk cell of 96 sites.", "lab_check": "This method missed its lab check. The main method differed from 11 measured barriers of a metal's own adatom, on faces of Al, Cu, Ir, Rh and W, by 22% on average (9 too high), and gave no value for 1 more. Our limit for passing is 20%. Vacancies, formation energies and compounds' faces are unchecked.", "our_tests": "In r²SCAN, on pure metals, larger slabs moved 47 defects' easiest barriers on average by 5% of their mean size (0.29 eV at most, and 8 by over 10%), their formation energies by 10% (0.22 eV, and 22), and 39 activation energies by 4% (0.28 eV, and 7). Denser k-points moved barriers and activation energies by under 1% on average, and δD's prefactor by up to twofold. Compounds' faces weren't tested so. A search can miss a lower form or route. ", "about": "As this defect travels it carries 1 Al atom with it. A migration barrier is the highest saddle of the lowest route found on which the defect advances without end, over the lowest form that has the same atoms, which needn't lie on that route. How much it carries depends on its number too, so the activation energy adds its formation energy, with atoms taken from or given to the bulk. That is an effective energy at 300 °C, with the chemical potentials that the bulk's single defects set at the exact composition. δD is its number per area in equilibrium, with its vibrations' entropy, times its diffusion coefficient and an atom's volume, on a terrace with no steps or thermal expansion. Neither δD nor the activation energy is given where it forms for under 0.15 eV in this slab, since a face with so cheap a defect wouldn't stay as it was cut. Rates are from classical harmonic transition-state theory, with the forms in equilibrium with each other, and are poor for barriers under about 0.15 eV. All methods use r²SCAN's vibrations of all the free atoms, in which any mode under 0.5 THz counts as that, but for a saddle's unstable one. Diffusion is that of a walk on the listed hops. A hop with no prefactor of its own takes that of r²SCAN's limiting one, and a form with no vibrations of its own takes the entropy of r²SCAN's lowest. The walk's count of parallel paths can be threefold off. The temperatures stand for a working chip, an accelerated test and the hottest step in making its wiring, at zero pressure. The current's force isn't calculated here. Lengths are in Å, volumes in Å³, charges in e and moments in μB. Bader charges are rough, and are left out where the program found their basins unstable. In r²SCAN the Al adatom on (100) rests at 0 K as 2 × Al vacancy and 3 × Al adatom, which is 0.77 eV lower, and its barrier counts from there.", "search": {"about": "The potential tried the extra atom's hops, alone and in exchange with a neighbour. The defect could have at most two further misplaced atoms or empty sites, within about 5 Å, and no deeper than 1.6 Å. That width left out its displaced neighbours. A second search, from another seed, went on from the first. It sought no saddle over 7 eV. r²SCAN screened the likely hops by single points, and refined the lowest routes by climbing-image elastic bands.", "on the potential": {"forms": 4, "elastic bands": 50}, "in r²SCAN": {"single points": 8, "relaxations": 4, "elastic bands": 5}}, "supercell": [[12.7536, -12.7536, 0.0], [12.7536, 12.7536, 0.0], [0.0, 0.0, 24.0]], "top layers of the clean face, in r²SCAN": {"Al": {"mean Bader charge": 1.89}, "Au": {"mean Bader charge": -1.91}}, "forms, with energies over each method's lowest": [{"form": 1, "energy, eV": {"r²SCAN": 0.0, "PBEsol": 0.0, "RPBE": 0.0}, "in r²SCAN": {"parts": [{"part": "Al vacancy", "site's depth under the top": 1.3, "neighbours": {"Au": "2 at 1.87, 1 at 2.63, 1 at 2.66", "Al": "1 at 2.54, 3 at 3.00, 2 at 3.02"}, "neighbours in the perfect cell": {"Au": "2 at 2.51, 2 at 2.61", "Al": "5 at 3.01"}, "neighbours' mean Bader charges": {"Au": -2.62, "Al": 1.83}}, {"part": "Al vacancy", "site's depth under the top": 1.3, "neighbours": {"Au": "2 at 1.87, 1 at 2.63, 1 at 2.66", "Al": "1 at 2.54, 3 at 3.00, 2 at 3.02"}, "neighbours in the perfect cell": {"Au": "2 at 2.51, 2 at 2.61", "Al": "5 at 3.01"}, "neighbours' mean Bader charges": {"Au": -2.62, "Al": 1.83}}, {"part": "Al adatom", "height over the top": 0.25, "straight beneath": "Au, 3.1 down", "neighbours": {"Au": "2 at 2.66, 2 at 2.79, 1 at 3.14", "Al": "2 at 2.76, 1 at 2.77"}, "Bader charge": 1.28}, {"part": "Al adatom", "height over the top": 0.25, "straight beneath": "Au, 3.1 down", "neighbours": {"Au": "2 at 2.66, 2 at 2.79, 1 at 3.14", "Al": "2 at 2.76, 1 at 2.77"}, "Bader charge": 1.28}, {"part": "Al adatom", "height over the top": 0.07, "straight beneath": "Au, 2.9 down", "neighbours": {"Au": "4 at 2.62, 1 at 2.95", "Al": "2 at 2.63"}, "Bader charge": 1.6}], "the parts' distances from each other": [4.25, 6.6, 2.68, 2.54, 2.68, 6.6, 2.54, 8.57, 4.29, 4.29], "other atoms far off any site, with that distance": [["Au", 0.66], ["Au", 0.66], ["Au", 0.66], ["Au", 0.66]], "structure": {"elements, in order": "Al36Au36Al73Au36", "positions": [[2.1256, 0.0, 8.003], [12.7536, -10.628, 8.003], [6.3768, -4.2512, 8.003], [4.2512, -2.1256, 8.003], [6.3768, 0.0, 8.003], [4.2512, 2.1256, 8.003], [6.3768, 4.2512, 8.003], [17.0048, -6.3768, 8.003], [10.628, -8.5024, 8.003], [8.5024, -6.3768, 8.003], [10.628, -4.2512, 8.003], [8.5024, -2.1256, 8.003], [10.628, 0.0, 8.003], [8.5024, 2.1256, 8.003], [10.628, 4.2512, 8.003], [8.5024, 6.3768, 8.003], [10.628, 8.5024, 8.003], [21.256, -2.1256, 8.003], [14.8792, -8.5024, 8.003], [12.7536, -6.3768, 8.003], [14.8792, -4.2512, 8.003], [12.7536, -2.1256, 8.003], [14.8792, 0.0, 8.003], [12.7536, 2.1256, 8.003], [14.8792, 4.2512, 8.003], [12.7536, 6.3768, 8.003], [14.8792, 8.5024, 8.003], [12.7536, 10.628, 8.003], [19.1304, -4.2512, 8.003], [17.0048, -2.1256, 8.003], [19.1304, 0.0, 8.003], [17.0048, 2.1256, 8.003], [19.1304, 4.2512, 8.003], [17.0048, 6.3768, 8.003], [23.3816, 0.0, 8.003], [21.256, 2.1256, 8.003], [2.1256, 2.1256, 6.5], [0.0, 0.0, 9.5061], [6.3768, -2.1256, 6.5], [4.2512, -4.2512, 9.5061], [6.3768, 2.1256, 6.5], [4.2512, 0.0, 9.5061], [6.3768, 6.3768, 6.5], [4.2512, 4.2512, 9.5061], [10.628, -6.3768, 6.5], [8.5024, -8.5024, 9.5061], [10.628, -2.1256, 6.5], [8.5024, -4.2512, 9.5061], [10.628, 2.1256, 6.5], [8.5024, 0.0, 9.5061], [10.628, 6.3768, 6.5], [8.5024, 4.2512, 9.5061], [10.628, 10.628, 6.5], [8.5024, 8.5024, 9.5061], [14.8792, -6.3768, 6.5], [12.7536, -8.5024, 9.5061], [14.8792, -2.1256, 6.5], [12.7536, -4.2512, 9.5061], [14.8792, 2.1256, 6.5], [12.7536, 0.0, 9.5061], [14.8792, 6.3768, 6.5], [12.7536, 4.2512, 9.5061], [2.1256, -2.1256, 6.5], [12.7536, 8.5024, 9.5061], [19.1304, -2.1256, 6.5], [17.0048, -4.2512, 9.5061], [19.1304, 2.1256, 6.5], [17.0048, 0.0, 9.5061], [6.3768, -6.3768, 6.5], [17.0048, 4.2512, 9.5061], [10.628, -10.628, 6.5], [21.256, 0.0, 9.5061], [12.7711, -10.628, 10.9909], [2.1256, -0.0082, 11.0268], [12.7355, -10.6281, 13.9015], [4.2539, -2.1184, 10.9891], [6.3841, -4.2487, 11.0216], [6.3009, -4.2422, 14.0847], [4.2805, -2.0804, 13.8874], [4.2333, 2.1256, 10.991], [6.3862, 0.002, 11.0269], [6.096, 0.019, 14.1294], [4.2693, 2.1254, 13.9017], [17.0075, -6.3839, 10.9891], [6.3863, 4.2492, 11.0269], [6.0958, 4.2321, 14.1289], [17.0343, -6.4218, 13.8875], [8.4943, -6.3768, 11.0147], [10.6185, -8.5045, 11.0269], [10.9087, -8.5213, 14.1292], [8.5151, -6.368, 14.0126], [8.5105, -2.1256, 11.0147], [10.6206, -4.2536, 11.0216], [10.7045, -4.2599, 14.0848], [8.4901, -2.1341, 14.0128], [8.4887, 2.1256, 11.0158], [10.6244, -0.0063, 11.0308], [10.5851, -0.0157, 14.0562], [8.4361, 2.1258, 14.0106], [8.5106, 6.3769, 11.0147], [10.6243, 4.2577, 11.0308], [10.5849, 4.2674, 14.0561], [8.49, 6.3857, 14.0127], [21.2478, -2.1257, 11.0147], [10.6206, 8.5049, 11.0216], [10.7045, 8.5113, 14.0852], [21.2683, -2.1343, 14.0127], [12.751, -6.3839, 10.9889], [14.8792, -8.4941, 11.0267], [14.8792, -6.341, 15.6059], [12.7242, -6.4218, 13.887], [12.7449, -2.1181, 11.0137], [14.8792, -4.2185, 10.9563], [14.8795, -4.1882, 13.8621], [12.7373, -2.175, 14.0631], [12.7457, 2.1256, 11.0224], [14.8792, 0.0142, 11.0014], [14.8791, -0.0021, 14.0249], [12.745, 2.1257, 14.0193], [12.7449, 6.3694, 11.0137], [14.8792, 4.237, 11.0014], [14.8791, 4.2535, 14.0249], [12.7374, 6.4267, 14.0632], [12.7508, 10.6351, 10.989], [14.8792, 8.4697, 10.9561], [14.8796, 8.4398, 13.8619], [12.7241, 10.6731, 13.8871], [17.0135, -2.1182, 11.0137], [19.1378, -4.2537, 11.0216], [19.054, -4.26, 14.0852], [17.0211, -2.1752, 14.0632], [17.0126, 2.1256, 11.0224], [19.134, -0.0065, 11.0308], [19.1731, -0.016, 14.0561], [17.0132, 2.1256, 14.0194], [17.0136, 6.3694, 11.0137], [19.1341, 4.2575, 11.0308], [19.1734, 4.2672, 14.0561], [17.0213, 6.4262, 14.0629], [21.2696, 2.1256, 11.0159], [23.3721, 0.002, 11.0269], [23.662, 0.0189, 14.1296], [21.3222, 2.1256, 14.0107], [2.1256, -2.1613, 15.6059], [2.1253, 2.1254, 15.4235], [2.1255, 2.1258, 12.475], [0.6279, -0.0096, 15.1449], [6.3902, -2.119, 12.5048], [4.1007, -4.1212, 15.3624], [6.3619, 2.1255, 12.4927], [3.624, -0.0097, 15.1455], [6.3902, 6.3703, 12.5048], [3.6232, 4.2606, 15.1445], [10.6148, -6.3833, 12.5046], [8.6488, -8.4966, 15.2832], [10.6327, -2.1418, 12.5231], [8.5027, -4.2511, 15.3245], [10.607, 2.1257, 12.5328], [8.3559, -0.0055, 15.2832], [10.6328, 6.3933, 12.5231], [8.3556, 4.2571, 15.2831], [10.6146, 10.6345, 12.5048], [8.5025, 8.5025, 15.3247], [14.8794, -6.3467, 12.4656], [13.3812, -8.4927, 15.1445], [14.8792, -2.0973, 12.4896], [12.9048, -4.3816, 15.3625], [14.8791, 2.1256, 12.512], [12.7437, -0.0115, 15.333], [14.8793, 6.3486, 12.4896], [12.7436, 4.2631, 15.3328], [2.1257, -2.1554, 12.4656], [12.9049, 8.6333, 15.3628], [19.1256, -2.1421, 12.5231], [16.854, -4.3819, 15.3629], [19.1512, 2.1255, 12.5329], [17.0146, -0.0117, 15.333], [6.3722, -6.3604, 12.523], [17.0147, 4.2627, 15.3328], [10.6426, -10.6281, 12.4928], [21.402, -0.0057, 15.2834]]}}}, {"form": 2, "energy, eV": {"r²SCAN": 0.38, "PBEsol": 0.37, "RPBE": 0.26}, "in r²SCAN": {"parts": [{"part": "Al vacancy", "site's depth under the top": 1.3}, {"part": "Al adatom", "height over the top": 0.26, "straight beneath": "Au, 3.1 down", "neighbours": {"Au": "2 at 2.67, 2 at 2.79, 1 at 3.14", "Al": "3 at 2.76"}}, {"part": "Al adatom", "height over the top": 0.26, "straight beneath": "Au, 3.1 down", "neighbours": {"Au": "2 at 2.67, 2 at 2.79, 1 at 3.14", "Al": "3 at 2.76"}}], "the parts' distances from each other": [2.69, 2.69, 4.35], "other atoms far off any site, with that distance": [["Au", 0.67], ["Au", 0.67]]}}, {"form": 3, "energy, eV": {"r²SCAN": 0.77, "PBEsol": 0.75, "RPBE": 0.54}, "in r²SCAN": {"parts": [{"part": "Al adatom", "height over the top": 0.35, "straight beneath": "Au, 3.2 down", "neighbours": {"Au": "4 at 2.83, 1 at 3.19", "Al": "4 at 2.86"}}]}}], "hops, with energies likewise": [{"hop": 1, "from form": 2, "to form": 1, "moves": ["Al goes 2.72 Å, from Al's site to off the sites"], "saddle, eV": {"PBEsol": 0.85, "RPBE": 0.67}, "r²SCAN Vineyard prefactor from form 1, THz": 2.0}], "directions": {"in any direction": {"the hops in one period of r²SCAN's route, each in some orientation and sense": [1, 1], "limiting hop": {"r²SCAN": 1, "PBEsol": 1, "RPBE": 1}, "migration barrier, eV": {"PBEsol": 0.85, "RPBE": 0.67}, "each method's limiting saddle over the plain Al adatom on (100), eV": {"r²SCAN": 0.05, "PBEsol": 0.1, "RPBE": 0.13}, "limiting saddle, in r²SCAN": {"moving atoms": [{"element": "Al", "off the straight line": 0.18, "neighbours": {"Au": "2 at 2.43, 1 at 2.55", "Al": "2 at 2.67, 1 at 2.88"}, "Bader charge": 1.72}], "structure": {"elements, in order": "Al36Au36Al73Au36", "positions": [[2.1256, 0.0, 8.003], [12.7536, -10.628, 8.003], [6.3768, -4.2512, 8.003], [4.2512, -2.1256, 8.003], [6.3768, 0.0, 8.003], [4.2512, 2.1256, 8.003], [6.3768, 4.2512, 8.003], [17.0048, -6.3768, 8.003], [10.628, -8.5024, 8.003], [8.5024, -6.3768, 8.003], [10.628, -4.2512, 8.003], [8.5024, -2.1256, 8.003], [10.628, 0.0, 8.003], [8.5024, 2.1256, 8.003], [10.628, 4.2512, 8.003], [8.5024, 6.3768, 8.003], [10.628, 8.5024, 8.003], [21.256, -2.1256, 8.003], [14.8792, -8.5024, 8.003], [12.7536, -6.3768, 8.003], [14.8792, -4.2512, 8.003], [12.7536, -2.1256, 8.003], [14.8792, 0.0, 8.003], [12.7536, 2.1256, 8.003], [14.8792, 4.2512, 8.003], [12.7536, 6.3768, 8.003], [14.8792, 8.5024, 8.003], [12.7536, 10.628, 8.003], [19.1304, -4.2512, 8.003], [17.0048, -2.1256, 8.003], [19.1304, 0.0, 8.003], [17.0048, 2.1256, 8.003], [19.1304, 4.2512, 8.003], [17.0048, 6.3768, 8.003], [23.3816, 0.0, 8.003], [21.256, 2.1256, 8.003], [2.1256, 2.1256, 6.5], [0.0, 0.0, 9.5061], [6.3768, -2.1256, 6.5], [4.2512, -4.2512, 9.5061], [6.3768, 2.1256, 6.5], [4.2512, 0.0, 9.5061], [6.3768, 6.3768, 6.5], [4.2512, 4.2512, 9.5061], [10.628, -6.3768, 6.5], [8.5024, -8.5024, 9.5061], [10.628, -2.1256, 6.5], [8.5024, -4.2512, 9.5061], [10.628, 2.1256, 6.5], [8.5024, 0.0, 9.5061], [10.628, 6.3768, 6.5], [8.5024, 4.2512, 9.5061], [10.628, 10.628, 6.5], [8.5024, 8.5024, 9.5061], [14.8792, -6.3768, 6.5], [12.7536, -8.5024, 9.5061], [14.8792, -2.1256, 6.5], [12.7536, -4.2512, 9.5061], [14.8792, 2.1256, 6.5], [12.7536, 0.0, 9.5061], [14.8792, 6.3768, 6.5], [12.7536, 4.2512, 9.5061], [2.1256, -2.1256, 6.5], [12.7536, 8.5024, 9.5061], [19.1304, -2.1256, 6.5], [17.0048, -4.2512, 9.5061], [19.1304, 2.1256, 6.5], [17.0048, 0.0, 9.5061], [6.3768, -6.3768, 6.5], [17.0048, 4.2512, 9.5061], [10.628, -10.628, 6.5], [21.256, 0.0, 9.5061], [12.7721, -10.629, 11.0016], [2.1256, 0.023, 11.043], [12.6866, -10.6646, 13.8808], [4.2489, -2.1155, 10.9863], [6.3805, -4.2434, 11.0181], [6.2866, -4.2361, 14.0751], [4.2669, -2.0427, 13.8936], [4.2327, 2.1246, 11.0016], [6.3831, -0.0103, 11.0109], [6.1182, 0.0078, 14.1293], [4.3182, 2.089, 13.8808], [16.9977, -6.3794, 11.0297], [6.3876, 4.2422, 11.0041], [6.3755, 4.2148, 14.021], [17.128, -6.4094, 14.0686], [8.4851, -6.3741, 11.0115], [10.6172, -8.5114, 11.0041], [10.6293, -8.5389, 14.0211], [8.4814, -6.3735, 14.0251], [8.4994, -2.127, 11.013], [10.6229, -4.2582, 11.0163], [10.6174, -4.2608, 14.0305], [8.4681, -2.1209, 14.0146], [8.5202, 2.1237, 10.9984], [10.6294, -0.0031, 11.0251], [10.5834, -0.0032, 14.052], [8.4797, 2.1148, 14.0081], [8.5197, 6.3795, 11.0115], [10.6285, 4.2602, 11.0188], [10.6514, 4.2705, 14.0134], [8.5234, 6.3801, 14.0252], [21.259, -2.127, 11.013], [10.6243, 8.5102, 11.0181], [10.7182, 8.5175, 14.0751], [21.2903, -2.1208, 14.0146], [12.7606, -6.3794, 11.0297], [14.8792, -8.4849, 11.0272], [14.8792, -7.6823, 14.7274], [12.6304, -6.4095, 14.0687], [12.7512, -2.1271, 11.012], [14.8792, -4.2624, 11.0134], [14.8792, -4.2377, 14.0324], [12.7523, -2.1242, 14.0094], [12.7544, 2.1233, 11.0158], [14.8792, -0.0011, 11.0091], [14.8792, -0.0055, 14.0239], [12.7541, 2.1254, 14.027], [12.7478, 6.3724, 11.012], [14.8792, 4.2384, 11.0045], [14.8791, 4.2569, 14.0138], [12.7442, 6.4436, 14.0723], [12.7559, 10.6381, 10.9863], [14.8792, 8.4754, 10.9545], [14.8792, 8.4571, 13.8582], [12.7379, 10.7109, 13.8936], [17.0072, -2.1271, 11.012], [19.1354, -4.2582, 11.0163], [19.141, -4.2607, 14.0305], [17.0061, -2.1241, 14.0094], [17.004, 2.1233, 11.0158], [19.129, -0.0031, 11.0251], [19.175, -0.0032, 14.0521], [17.0042, 2.1254, 14.027], [17.0106, 6.3724, 11.012], [19.1299, 4.2602, 11.0189], [19.1069, 4.2705, 14.0134], [17.0141, 6.4436, 14.0722], [21.2382, 2.1237, 10.9984], [23.3752, -0.0103, 11.0109], [23.6402, 0.0078, 14.1294], [21.2787, 2.1148, 14.008], [2.1256, -2.1475, 15.625], [2.1256, 2.2674, 15.3874], [2.1256, 2.1663, 12.5319], [0.6443, 0.0257, 15.16], [6.3758, -2.1167, 12.5026], [4.0946, -4.094, 15.3605], [6.4049, 2.1033, 12.4649], [3.6068, 0.0257, 15.16], [6.3974, 6.3579, 12.5027], [4.2521, 4.0935, 15.3649], [10.6074, -6.3958, 12.5027], [8.4854, -8.5106, 15.3287], [10.6183, -2.1327, 12.5197], [8.4691, -4.2441, 15.3303], [10.6275, 2.1286, 12.5201], [8.367, -0.0014, 15.2996], [10.6432, 6.3978, 12.515], [8.5193, 4.243, 15.3287], [10.629, 10.6369, 12.5027], [8.5357, 8.5095, 15.3303], [14.8792, -6.3801, 12.5335], [12.7527, -8.6602, 15.3649], [14.8792, -2.1286, 12.4976], [12.7536, -4.2469, 15.3458], [14.8792, 2.1231, 12.5113], [12.7391, -0.0034, 15.3377], [14.8792, 6.3581, 12.4917], [12.7672, 4.2712, 15.3411], [2.1256, -2.146, 12.4584], [12.9102, 8.6596, 15.3605], [19.1401, -2.1326, 12.5197], [17.0048, -4.2469, 15.3457], [19.1308, 2.1286, 12.5202], [17.0193, -0.0034, 15.3377], [6.3615, -6.3558, 12.515], [16.9911, 4.2712, 15.3411], [10.5999, -10.6503, 12.4649], [21.3914, -0.0013, 15.2997]]}}}}, "in a cell of 80 sites, which isn't used": {"effective formation energy, eV": {"PBEsol": -1.06, "RPBE": -0.57}, "migration barrier, eV": {"in any direction": {"PBEsol": 0.6, "RPBE": 0.44}}}, "for reference, copper's adatom on (111), calculated alike": {"migration barrier, eV": {"r²SCAN": 0.05, "PBEsol": 0.05, "RPBE": 0.05}, "activation energy, with its formation, eV": {"r²SCAN": 0.94, "PBEsol": 0.99, "RPBE": 0.75}}, "doubts": ["Some of these results are doubtful; see the notes after them."], "notes_on_the_results": {"doubts": ["From r²SCAN with 80 sites to r²SCAN with the 180 that are used, its barrier in any direction goes from 0.63 to 0.83 eV. That may come from the cell, or from a form or route that one search missed.", "In r²SCAN the Al adatom on (100) forms for under 0.15 eV, so in equilibrium this face wouldn't stay as it was cut.", "In r²SCAN the Au adatom on (100) forms for under 0.15 eV, so in equilibrium this face wouldn't stay as it was cut."]}, "run_times": ["r²SCAN relaxation of the crystal, and its stresses in each functional, in the DFT code (3 atoms): 24 s on 16 vCPUs (AMD EPYC).", "r²SCAN relaxation of the clean face in the DFT code (10 atoms): 16 s on 16 vCPUs (Intel Xeon).", "r²SCAN relaxation (80 atoms): 18 s on 16 vCPUs (AMD EPYC 9755).", "r²SCAN single point, with a search for lower electronic states, in the DFT code, 9 runs (80 to 181 atoms): 23 to 33 s each on one H100.", "PBEsol single point, with a search for lower electronic states, in the DFT code, 4 runs (80 to 81 atoms): 110 to 358 s each on 16 vCPUs (AMD EPYC, Intel Xeon).", "RPBE single point, with a search for lower electronic states, in the DFT code, 2 runs (80 to 81 atoms): 150 to 320 s each on 16 vCPUs (Intel Xeon).", "r²SCAN vibrations in the DFT code, 2 runs (80 to 180 atoms): 327 to 1,275 s each on 16 vCPUs (Intel Xeon).", "search for forms and paths on a learned potential, 3 runs (81 to 181 atoms): 278 to 625 s each on 16 vCPUs (AMD EPYC, Intel Xeon).", "r²SCAN single points on proposed structures in the DFT code, 5 runs (81 to 181 atoms): 9 to 30 s each on one H100.", "r²SCAN relaxation, 8 runs (81 to 181 atoms): 11 to 21 s each on one H100.", "r²SCAN climbing-image elastic band in the DFT code, 6 runs (81 to 181 atoms): 27 to 83 s each on one H100.", "r²SCAN single point, with a search for lower electronic states, in the DFT code, 4 runs (81 atoms): 275 to 364 s each on 16 vCPUs (AMD EPYC, Intel Xeon).", "RPBE single point, with a search for lower electronic states, in the DFT code, 11 runs (81 to 181 atoms): 14 to 28 s each on one H100.", "r²SCAN vibrations, for some of the atoms, in the DFT code, 4 runs (81 to 181 atoms): 2,334 to 12,507 s each on 16 vCPUs (AMD EPYC, Intel Xeon).", "r²SCAN vibrations, for some of the atoms, in the DFT code, 24 runs (81 to 181 atoms): 82 to 375 s each on one H100.", "PBEsol single point, with a search for lower electronic states, in the DFT code, 9 runs (81 to 181 atoms): 14 to 22 s each on one H100.", "PBEsol single point, with a search for lower electronic states, in the DFT code, in which at least one calculation stopped for want of memory (180 atoms): 287 s on 16 vCPUs (Intel Xeon).", "RPBE single point, with a search for lower electronic states, in the DFT code, in which at least one calculation stopped for want of memory (180 atoms): 233 s on 16 vCPUs (Intel Xeon).", "r²SCAN vibrations, for some of the atoms, in the DFT code, in which at least one calculation stopped for want of memory, 7 runs: 359 to 1,190 s each on 16 vCPUs (AMD EPYC, Intel Xeon)."]}